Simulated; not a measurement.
{"material": "A free film of monoclinic (P2₁/c) ZrO2 with (-101) faces, 8 layers of cations thick, at its crystal's own lattice, with 1 × (O replaced by NH) on each face of the cell", "series": ["A free film of monoclinic (P2₁/c) ZrO2 with (-101) faces, 8 layers of cations thick, at its crystal's own lattice, with both faces ended alike. What changes is the ending.", "A free film of a compound in the phase monoclinic (P2₁/c) with (-101) faces, 8 layers of cations thick, at its crystal's own lattice, with 1 × (O replaced by NH) on each face of the cell. What changes is the compound.", "A free film of ZrO2 with faces that come from the fluorite cube's {110}, 8 layers of cations thick, at its crystal's own lattice, with 1 × (O replaced by NH) on each face of the cell. What changes is the phase and its face.", "A free film of monoclinic (P2₁/c) ZrO2 with (-101) faces, 8 layers of cations thick, at its crystal's own lattice, with n × (O replaced by NH) on each face of the cell. What changes is the number n."], "method": "Plane-wave PAW DFT in VASP 6.6.1, with static nuclei and a 600 eV cutoff, on a neutral periodic film of Zr16O30N2H2 with 14 Å of vacuum and a dipole correction. It was cut from the crystal's r²SCAN+rVV10 structure (indexed on a cell of 5.130, 5.234 and 5.291 Å at 90.0°, 99.1° and 90.0°), with a face of 5.234 × 6.760 Å at 90.0°. Energies are on a 2×1 k-mesh that is shifted off Γ. Levels are on a 2×2 one with Γ, which can miss a band's edge, and so are HSE06's energies, as differences from r²SCAN+rVV10's. One-shot HSE06 is HSE06's energy and levels on r²SCAN+rVV10's orbitals, without self-consistency. There is no vibrational energy, substrate or electrode. The learned potential PET-MAD, with an electrostatic term of ours, relaxed 429 arrangements of a face on 1 cut of the crystal, with the inside held, and then 30 whole films. With its steps, r²SCAN+rVV10 relaxed 2 structures, and this is the lowest that keeps the phase. The others ended +0.20 eV from it. No larger cell was searched, and no other phase unless the film fell into it. Every atom was free, with no symmetry. The other functionals' values are single points on that structure and on its crystal's. By our own marks, a film keeps its phase if at most a twentieth of its middle layers' bonds break, as few are new, and as vectors they lie within 0.42 Å of the crystal's on average. A bond that moves by over 1.2 Å counts as broken.", "known_errors": ["We have no measured energy for this sort of ending.", "The crystals' ionisation energies in HSE06, one-shot or self-consistent, against 9 from photoemission on oxides and GaN: 7% off on average (our mark is 10%), and 3 are too large in size; the changes between them are 71% off (mark 50%), and 24 of 27 go the right way. This missed our marks.", "A search with twice the effort, from another seed, found a lower form, by over 0.02 J/m², in 3 of 34 films with an ending or moved ions that keep their phase. The largest gain was 0.09 J/m², or 8% of their mean surface energy.", "The records give the forms so found, but a film with no such start may have missed as much.", "With hydrogen on the faces, the levels depend on which of several nearly tied arrangements is lowest. In 33 of our first 94 watered films with several forms, those within 0.1 eV of each other differed by over 0.5 eV in the vacuum's step, and by up to 1.9 eV, or 30% of an ionisation energy.", "In PBEsol, Quantum ESPRESSO's energies for each area differ from VASP's by 1.1% on average, in 82 of our bare films.", "On average over the 319 of our bare ZrO2 films that had both, one-shot HSE06 differs from self-consistent HSE06 by 0.2% in the energy for each area, +0.05 eV (+0.6%) in the ionisation energy and +0.12 eV (+2.4%) in the gap."], "thickness_at_the_crystal's_density_nm": 1.59, "r²SCAN+rVV10_phase": "Of the 78 bonds that its middle has as cut, it has broken 0, and it has made 0 new. As vectors they lie 0.07 Å from the crystal's. The coordination there is 6.7. So it keeps its phase.", "energies": {"about": "The film's energy over that of its crystal and the gases, for the area of its two faces, so it's their mean. The cell takes up 2 NH3 and gives off 2 H2O, as free molecules at 0 K.", "surface_energy_J_per_m2": {"r²SCAN+rVV10": 2.148, "r²SCAN": 1.943, "PBEsol": 1.818, "LDA": 2.026, "one-shot HSE06": 1.805, "HSE06": 1.805, "spread_as_percent_of_the_main_value": 16}, "the_compound's_usual_phase": "monoclinic (P2₁/c)", "the_film's_energy_over_that_phase's_crystal_and_the_gases_meV_per_cation": {"r²SCAN+rVV10": 592.8, "r²SCAN": 536.4, "PBEsol": 501.7, "LDA": 559.2, "one-shot HSE06": 498.1, "HSE06": 498.1}, "coverage": "2.83 × (O replaced by NH) per nm²", "energy_of_the_change_from_the_bare_film_eV": {"for": "each (O replaced by NH)", "r²SCAN+rVV10": 1.09, "r²SCAN": 1.055, "PBEsol": 1.051, "LDA": 1.124, "one-shot HSE06": 0.966, "HSE06": 0.967, "methods_agree_on_the_sign": "yes"}}, "r²SCAN+rVV10_stress": {"about": "The film's stress beyond its crystal's, as the mean of its two faces. It's positive where a face would shrink, and x is along the cell's first axis.", "surface_stress_N_per_m": {"xx": -1.88, "yy": 4.2, "xy": -0.01}}, "levels_eV": {"the_top's_vacuum_over_the_bottom's": {"r²SCAN+rVV10": 0.0, "r²SCAN": 0.0, "PBEsol": 0.0, "LDA": 0.0, "HSE06": 0.0}, "about_the_edges": "Against the vacuum beside each face. The film's own edges are its last filled and first empty levels, wherever in the film they lie. The crystal's edges are those of the bulk, placed by the mean potential at the middle layers' cations, so they leave out surface states and confinement.", "the_film's_own_edges": {"r²SCAN+rVV10": {"top": {"ionisation_energy": 5.62, "electron_affinity": 2.05}, "bottom": {"ionisation_energy": 5.62, "electron_affinity": 2.05}, "gap": 3.57}, "one-shot HSE06": {"top": {"ionisation_energy": 6.22, "electron_affinity": 1.61}, "bottom": {"ionisation_energy": 6.22, "electron_affinity": 1.61}, "gap": 4.61}, "HSE06": {"top": {"ionisation_energy": 6.18, "electron_affinity": 1.65}, "bottom": {"ionisation_energy": 6.18, "electron_affinity": 1.65}, "gap": 4.53}}, "the_crystal's_edges": {"r²SCAN+rVV10": {"top": {"ionisation_energy": 6.32, "electron_affinity": 2.18}, "bottom": {"ionisation_energy": 6.32, "electron_affinity": 2.18}, "gap": 4.14}, "one-shot HSE06": {"top": {"ionisation_energy": 7.06, "electron_affinity": 1.74}, "bottom": {"ionisation_energy": 7.06, "electron_affinity": 1.74}, "gap": 5.31}, "HSE06": {"top": {"ionisation_energy": 7.0, "electron_affinity": 1.78}, "bottom": {"ionisation_energy": 7.01, "electron_affinity": 1.79}, "gap": 5.22}}, "change_in_the_crystal's_ionisation_energy_from_the_bare_film_as_the_faces'_mean": {"r²SCAN+rVV10": -0.35, "one-shot HSE06": -0.35, "HSE06": -0.33, "methods_agree_on_the_sign": "yes"}}, "r²SCAN+rVV10_structure": {"about": "Coordinations are Hoppe's effective ones, with their weighted bond lengths. An anion's charge is Bader's, with its hydrogens'. A face's anions are those down to 1.2 Å under its outer layer of cations.", "space_group_within_0.05_A": "P2_1", "its_cut_leaves_two_like_faces": true, "the_crystal": {"coordination": 6.7, "bond_A": 2.143, "bader_charge_e": 2.67, "anions": ["4 O on 3 cations at 2.10 Å, -1.31 e", "4 O on 4 cations at 2.21 Å, -1.36 e"]}, "layers_of_cations_from_the_top": {"coordination": [5.1, 6.8, 6.7, 6.8, 6.8, 6.7, 6.8, 5.1], "bond_A": [2.102, 2.142, 2.147, 2.144, 2.144, 2.147, 2.142, 2.101], "bader_charge_e": [2.56, 2.67, 2.67, 2.68, 2.68, 2.67, 2.67, 2.56]}, "spacings_between_them_A": [1.803, 1.974, 1.994, 1.96, 1.995, 1.974, 1.804], "their_changes_from_the_crystal's_percent": [-9.0, -0.4, 0.6, -1.1, 0.6, -0.4, -9.0], "each_face's_anions_and_any_foreign_ones_inside": {"top": ["1 NH on 2 cations at 2.12 Å, -1.19 e", "4 O on 3 cations at 2.12 Å, -1.31 e"], "bottom": ["1 NH on 2 cations at 2.12 Å, -1.19 e", "4 O on 3 cations at 2.12 Å, -1.31 e"]}, "cell_A": [[5.234, 0.0, 0.0], [0.0, 6.76, 0.0], [0.0, 0.0, 31.9]], "fractional_positions": {"H": "0.9082 0.8020 0.7805; 0.4056 0.7187 0.2195", "N": "0.9797 0.8333 0.7516; 0.4782 0.6871 0.2483", "O": "0.7663 0.3870 0.7199; 0.2375 0.3359 0.7128; 0.6322 0.0586 0.6863; 0.1232 0.9182 0.6764; 0.7342 0.6482 0.6600; 0.2585 0.5857 0.6509; 0.8554 0.3219 0.6255; 0.3593 0.1692 0.6224; 0.7571 0.9052 0.5968; 0.2378 0.8373 0.5873; 0.1456 0.4234 0.5620; 0.6479 0.5798 0.5618; 0.7405 0.1653 0.5354; 0.2579 0.0978 0.5265; 0.3486 0.6804 0.5004; 0.8487 0.8394 0.4996; 0.7579 0.4219 0.4734; 0.2406 0.3543 0.4645; 0.1479 0.9399 0.4381; 0.6459 0.0964 0.4379; 0.7377 0.6827 0.4127; 0.2572 0.6146 0.4031; 0.8592 0.3510 0.3775; 0.3550 0.1981 0.3745; 0.7582 0.9344 0.3490; 0.2340 0.8719 0.3399; 0.6236 0.6020 0.3234; 0.1319 0.4616 0.3136; 0.7371 0.1844 0.2872; 0.2660 0.1332 0.2800", "Zr": "0.9679 0.1002 0.7170; 0.0179 0.6055 0.7062; 0.5281 0.3564 0.6663; 0.4590 0.8743 0.6439; 0.9575 0.6116 0.6010; 0.0394 0.1327 0.5854; 0.5385 0.8736 0.5387; 0.4588 0.3877 0.5226; 0.9587 0.1319 0.4773; 0.0386 0.6461 0.4612; 0.5392 0.3869 0.4145; 0.4574 0.9082 0.3989; 0.9588 0.6459 0.3561; 0.0278 0.1638 0.3336; 0.5176 0.9147 0.2937; 0.4674 0.4201 0.2829"}}, "run_times": ["a crystal's r²SCAN+rVV10 relaxation in VASP, with steps from PET-MAD (12 atoms): 274 s on 16 vCPUs (AMD EPYC).", "a search of the faces with the learned potential PET-MAD, 5 runs (48 to 50 atoms): 136 to 309 s each on 16 vCPUs (AMD EPYC, Intel Xeon).", "a film's r²SCAN+rVV10 relaxation in VASP, with steps from PET-MAD, 3 runs (48 to 50 atoms): 431 to 1,374 s each on 16 vCPUs (AMD EPYC).", "relaxations with the learned potential PET-MAD, 2 runs (48 to 50 atoms): 42 to 44 s each on 8 vCPUs (AMD EPYC).", "a film's single points in VASP, in r²SCAN+rVV10, r²SCAN, PBEsol and the LDA, with Bader's charges by critic2, 2 runs (48 to 50 atoms): 662 to 772 s each on 16 vCPUs (AMD EPYC).", "a film's one-shot HSE06 single point in VASP, after one in r²SCAN+rVV10, 2 runs (48 to 50 atoms): 820 to 1,480 s each on 16 vCPUs (AMD EPYC).", "a film's HSE06 single point in VASP, after one in r²SCAN+rVV10, 2 runs (48 to 50 atoms): 4,230 to 6,832 s each on 32 vCPUs (Intel Xeon).", "a crystal's single points in VASP, in r²SCAN+rVV10, r²SCAN, PBEsol and the LDA, with Bader's charges by critic2 (12 atoms): 153 s on 8 vCPUs (AMD EPYC).", "a crystal's one-shot HSE06 single point in VASP, after one in r²SCAN+rVV10, 2 runs (12 atoms): 177 to 197 s each on 8 vCPUs (AMD EPYC).", "a crystal's HSE06 single point in VASP, after one in r²SCAN+rVV10 (12 atoms): 1,122 s on 16 vCPUs (AMD EPYC).", "a crystal's single points in VASP, in r²SCAN+rVV10, r²SCAN, PBEsol and the LDA, with Bader's charges by critic2 (12 atoms): 179 s on 16 vCPUs (AMD EPYC).", "a crystal's HSE06 single point in VASP, after one in r²SCAN+rVV10 (12 atoms): 1,148 s on 32 vCPUs (AMD EPYC).", "a molecule's r²SCAN+rVV10 relaxation in VASP, and its single points in the other functionals, 2 runs (3 to 4 atoms): 344 to 457 s each on 16 vCPUs (AMD EPYC, Intel Xeon)."]}